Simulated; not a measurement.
{"formula": "Ti2Fe2Ir2GaAl", "space_group": "P-4m2", "property": "band gap under pressure", "method": {"name": "r²SCAN, from cells of slightly less and more volume with the shape and atoms relaxed, at 0 K", "program": "dft", "known_error": "In our tests of r²SCAN on nine mostly stiff crystals without moments, the gap's dE/d ln V was on average 1.0 eV from the measured one and its dE/dP 7 meV per GPa, though a soft crystal's error per GPa can be many times that."}, "notes": ["The slopes leave out spin–orbit coupling, which can change them.", "The remaining notes are on the crystal's structure and ground state.", "r²SCAN puts the magnetic metals Cr, Fe and Co too low in energy beside many of their compounds, so one that has been made can seem unstable, most of all where that element is among its competing phases.", "In an intermetallic compound, boride, carbide or silicide of a transition metal, the gap in r²SCAN can be too wide as well as too narrow."], "caution": "Some of these results are doubtful; see the notes after them.", "values": {"gap_slope_with_pressure_meV_per_GPa": 2.4, "gap_slope_with_log_volume_eV": -0.55, "least_direct_gap_slope_with_log_volume_eV": -0.53, "hydrostatic_bulk_modulus_GPa": 232}, "structure": {"cell": {"a": 4.207, "c": 5.952}, "sites": [["Ti", "1a", 0, 0, 0], ["Ti", "1c", 0.5, 0.5, 0.5], ["Fe", "2g", 0, 0.5, 0.2507], ["Ir", "2g", 0, 0.5, 0.7473], ["Ga", "1b", 0.5, 0.5, 0], ["Al", "1d", 0, 0, 0.5]], "relaxed_in": "r²SCAN", "starting_structure": "a calculated one from the Open Quantum Materials Database"}, "ground_state": {"method": "r²SCAN", "program": "dft", "energy_above_hull_meV_per_atom": 23, "band_gap_eV": 0.42, "band_gap_with_spin_orbit_eV": 0.4, "magnetic_order": "none"}, "notes_on_the_results": {"notes": ["With 2% less and more volume (steps of 0.02 in ln V), and the shape and atoms relaxed, the pressure changes by +4.84 and −4.43 GPa, which is a bulk modulus of 232 GPa. Each 1% of volume changes a by 0.33% and c by 0.34%.", "The r²SCAN gap changes by +11 meV when squeezed and by −11 meV when stretched, so dE/d ln V is −0.55 eV and dE/dP is 2.4 meV per GPa.", "The gap stays direct, so the least direct gap has nearly the same slope.", "A slope of under 1 eV in the volume is within the method's error, so even its sign is unsure."]}, "run_times": {"this_property": ["r²SCAN relaxation in a fixed cell, 5 runs (8 atoms, 392 k-points): from 13 s (1 step) to 26 s (3 steps) on 4 vCPUs (AMD EPYC), summing to 1.8 min.", "r²SCAN single point with band energies, 3 runs (8 atoms, 216 k-points, bands at 64 k-points): 13 to 15 s each on 4 vCPUs (AMD EPYC), summing to 43 s.", "Together these used 10 vCPU-minutes."]}}